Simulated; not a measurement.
{"formula": "CoNi2Cu", "space_group": "R3m", "property": "band gap", "method": {"name": "HSE06, without phonons or spin–orbit coupling", "program": "dft", "known_error": "In our tests HSE06 and r²SCAN disagreed on which magnets are half-metals, as on Co₂MnSi and Co₂FeSi, and we have no test of one spin's gap against measurement."}, "notes": ["HSE06 exaggerates a metal's splitting of the spins, and can make a half-metal of one that really has no such gap, or no moments.", "The remaining notes are on the crystal's structure and ground state.", "r²SCAN puts the magnetic metals Cr, Fe and Co too low in energy beside many of their compounds, so one that has been made can seem unstable, most of all where that element is among its competing phases.", "r²SCAN can give a metal moments that are too large, or that the real one lacks, and can choose the wrong order."], "caution": "The crystal's structure or ground state is in some doubt; see the notes after the results.", "values": {"band_gap_eV": 0.0, "gap_of_one_spin_eV": 0.56}, "structure": {"cell": {"a": 2.468, "c": 24.548}, "sites": [["Co", "3a", 0, 0, 0], ["Ni", "3a", 0, 0, 0.4149], ["Ni", "3a", 0, 0, 0.585], ["Cu", "3a", 0, 0, 0.1668]], "relaxed_in": "r²SCAN", "starting_structure": "a calculated one from the Alexandria database"}, "ground_state": {"method": "r²SCAN", "program": "dft", "energy_above_hull_meV_per_atom": 45, "band_gap_eV": 0.0, "magnetic_order": "ferromagnetic", "kind_of_order_is_decided_in_this_method": false}, "notes_on_the_results": {"notes": ["It is a half-metal in HSE06: the minority spin has a gap of 0.56 eV, with the Fermi level about 0.2 eV above the gap's lower edge.", "HSE06's result is from a start with a U on the d or f orbitals (but none in the result), which ends 86 meV per atom below the usual start, with no atom moved.", "In r²SCAN it isn't a half-metal.", "The remaining notes are on the crystal's structure and ground state.", "Another structure of this formula, one from Alexandria in space group R-3m, lies 7 meV per atom below the crystal.", "The magnetic order is undecided, since the lowest states are too close to rank with confidence."]}, "run_times": {"this_property": ["HSE06 single point with band energies (4 atoms, 432 k-points, bands at 8 k-points, spin-polarised): 3.2 min on 16 vCPUs (Intel Xeon).", "HSE06 single point (4 atoms, 432 k-points, spin-polarised): 16 s on 16 vCPUs (AMD EPYC).", "HSE06 single point with band energies (4 atoms, 432 k-points, bands at 8 k-points, spin-polarised): 46 s on 16 vCPUs (Intel Xeon).", "Together these used 67 vCPU-minutes."]}}